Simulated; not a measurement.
{"formula": "PrNi9In2", "space_group": "P4/mbm", "property": "relaxed structure and formation energy", "method": {"name": "r²SCAN", "program": "our DFT code", "known_error": "On magnetic metals in our tests, it missed measured formation enthalpies by 0.08 eV per atom and volumes by 2% on average. Its competing phases and elements may have used any of our builds. Put on one zero, their energies agreed within 0.13 meV per atom in nine of ten, but about one magnetic run in fifty ended in another state."}, "notes": ["A learned potential took the relaxation's first steps, and DFT finished it. No distortion of lower symmetry was looked for, except any that an order of spins or orbitals brings, so the crystal may be unstable against one.", "The hull is built from a list of measured and predicted phases of these elements, in the same method. Most of those were relaxed by a learned potential and then loosely by DFT, which in a few left the potential's cell as it was.", "The states at the Fermi level are averaged over about 0.1 eV.", "A label such as Ni1 counts that element's sites, in the structure's order.", "The formation energy is relative to double hcp Pr, ferromagnetic fcc Ni and tetragonal In.", "Our list of phases has no other structure of this formula, so none was compared.", "Pr is calculated as trivalent, with its 4f electrons held in the core, so their moment and levels are left out. Its PAW file is pslibrary's, regenerated with an added f projector that was set by agreement with VASP.", "Holding 4f in the core leaves false steps in formation energy from one lanthanide to the next. The energy above the hull mostly cancels these steps. A frozen 4f shell overstates the lanthanides' contraction.", "r²SCAN can give a metal moments that are too large, or that the real one lacks, and can choose the wrong order."], "values": {"formation_energy_eV_per_atom": -0.194, "energy_above_hull_meV_per_atom": 0, "band_gap_eV": 0.0, "states_at_fermi_level_per_eV_per_atom": 0.77, "unenhanced_sommerfeld_coefficient_mJ_per_K2_per_mol_of_atoms": 1.81, "density_g_per_cm3": 9.07, "volume_Å3_per_atom": 13.71, "magnetic_order_without_4f_moments": "antiferromagnetic", "kind_of_order_is_decided_in_this_method": true, "net_moment_without_4f_moments_μB_per_formula_unit": 0.0, "dimensions_of_bonding": 3, "is_polar": false, "nearest_neighbours_Å": {"Ni–Ni": 2.37, "Ni–In": 2.64, "Pr–Ni": 3.04}, "neighbours": {"Pr": "16 Ni (8 at 3.04 and 8 at 3.27 Å) and 4 In at 3.25 Å", "Ni1": "8 Ni (4 at 2.37 and 4 at 2.44 Å) and 4 In at 2.83 Å [icosahedron]", "Ni2": "8 Ni at 2.44 to 2.60 Å, 2 In at 2.84 Å and 2 Pr at 3.04 Å [distorted icosahedron]", "Ni3": "7 Ni at 2.37 to 2.51 Å, 3 In (1 at 2.64 and 2 at 2.79 Å) and 2 Pr at 3.27 Å [icosahedron]", "In": "12 Ni at 2.64 to 2.84 Å, 1 In at 2.88 Å and 2 Pr at 3.25 Å"}, "lowest_mixture_of_other_formulas": [{"formula": "PrNi5In", "space_group": "P6_3/mmc", "share_of_atoms": 0.583, "formation_energy_eV_per_atom": -0.257, "structure_is_by_analogy": true}, {"formula": "Ni", "share_of_atoms": 0.25}, {"formula": "NiIn", "space_group": "P6/mmm", "share_of_atoms": 0.167, "formation_energy_eV_per_atom": -0.222, "structure_is_from": "the Materials Project"}], "energy_above_that_mixture_meV_per_atom": -7}, "structure": {"cell": {"a": 8.205, "c": 4.886}, "sites": [["Pr", "2a", 0, 0, 0], ["Ni", "2c", 0, 0.5, 0.5], ["Ni", "8j", 0.0666, 0.2096, 0.5], ["Ni", "8k", 0.1757, 0.6757, 0.2538], ["In", "4g", 0.3761, 0.8761, 0]], "relaxed_in": "r²SCAN", "before_relaxation": {"source": "a calculated one from the Materials Project", "space_group": "P4/mbm", "cell": {"a": 8.219, "c": 4.862}, "sites": [["Pr", "2a", 0, 0, 0], ["Ni", "2c", 0, 0.5, 0.5], ["Ni", "8j", 0.0662, 0.21, 0.5], ["Ni", "8k", 0.176, 0.676, 0.2536], ["In", "4g", 0.3762, 0.8762, 0]]}}, "notes_on_the_results": {"notes": ["The relaxed crystal is itself among the listed phases, one from the Materials Project, and the Materials Project or the COD lists a sample in its space group."]}, "run_times": {"relaxation_and_ground_state": ["The learned potential PET-OMat, first guess at the structure, which DFT may not use (24 atoms): 9 s on 4 vCPUs (AMD EPYC).", "Our DFT code, r²SCAN single point, 2 runs (24 atoms): 25 s (128 k-points, light settings) and 35 s (45 k-points, spin-polarised) on 4 vCPUs.", "Our DFT code, r²SCAN single point, 13 runs (spin-polarised): from 18 s (24 atoms, 128 k-points, light settings) to 2.2 min (48 atoms, 150 k-points) on 16 vCPUs, summing to 10 min.", "Our DFT code, r²SCAN relaxation, 2 runs (spin-polarised, 5 steps): 45 s (24 atoms, 128 k-points) and 2.9 min (48 atoms, 150 k-points) on 16 vCPUs (AMD EPYC).", "Our DFT code, r²SCAN single point, 6 runs (spin-polarised, light settings): from 98 s to 8.4 min (both of those: 48 atoms, 64 k-points) on 16 vCPUs, summing to 20 min.", "Our DFT code, r²SCAN single point, 2 runs (24 atoms, 128 k-points, spin-polarised, light settings): 6.3 to 11 min each on 32 vCPUs (Intel Xeon).", "Our DFT code, r²SCAN single point with band energies (48 atoms, 150 k-points, bands at 58 k-points, spin-polarised): 2.7 min on 16 vCPUs (AMD EPYC).", "Together these used 19 vCPU-hours."]}}